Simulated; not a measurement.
{"formula": "Nb2CoIrSn2", "space_group": "Pm", "property": "Bader charges", "method": {"name": "r²SCAN, with Bader's analysis of the density", "program": "our DFT code", "known_error": "In our tests on over 100 crystals, our DFT code's and VASP's mean charges of an element differed by 0.01 e in the median, and by about 0.3 e at most, in perchlorates, where our DFT code's match a calculation with all the electrons."}, "notes": ["Sites are numbered by element in the order of the structure's list, and are given only where an element's atoms differ by 0.05 e or more.", "A Bader charge is not an oxidation state: in a salt it's usually smaller, and in an alloy it also counts how the atoms share the space.", "Our own script averages the atoms' charges, and gives any maximum of the density on a bond between two like atoms of a non-metal or metalloid to those atoms.", "The values leave out spin–orbit coupling.", "The remaining notes are on the crystal's structure and ground state.", "r²SCAN puts the magnetic metals Cr, Fe and Co too low in energy beside many of their compounds, so one that has been made can seem unstable, most of all where that element is among its competing phases.", "In an intermetallic compound, boride, carbide or silicide of a transition metal, the gap in r²SCAN can be too wide as well as too narrow."], "structure": {"cell": {"a": 7.45, "b": 4.292, "c": 14.236, "beta": 99.85}, "sites": [["Nb", "1a", 0, 0, 0], ["Nb", "1a", 0.2431, 0, 0.7512], ["Nb", "1a", 0.4915, 0, 0.5023], ["Nb", "1a", 0.7454, 0, 0.2426], ["Nb", "1b", 0.0027, 0.5, 0.503], ["Nb", "1b", 0.2442, 0.5, 0.243], ["Nb", "1b", 0.499, 0.5, 0.0032], ["Nb", "1b", 0.7554, 0.5, 0.7545], ["Co", "1a", 0.1848, 0, 0.5648], ["Co", "1a", 0.6858, 0, 0.0622], ["Co", "1a", 0.939, 0, 0.8156], ["Co", "1b", 0.1853, 0.5, 0.0608], ["Ir", "1a", 0.4317, 0, 0.3089], ["Ir", "1b", 0.4359, 0.5, 0.815], ["Ir", "1b", 0.6857, 0.5, 0.5658], ["Ir", "1b", 0.9347, 0.5, 0.3092], ["Sn", "1a", 0.1228, 0, 0.3807], ["Sn", "1a", 0.3697, 0, 0.1172], ["Sn", "1a", 0.6352, 0, 0.8799], ["Sn", "1a", 0.8835, 0, 0.6308], ["Sn", "1b", 0.1163, 0.5, 0.8782], ["Sn", "1b", 0.3624, 0.5, 0.6245], ["Sn", "1b", 0.6225, 0.5, 0.3754], ["Sn", "1b", 0.8713, 0.5, 0.1167]], "relaxed_in": "r²SCAN", "starting_structure": "a calculated one from the Open Quantum Materials Database"}, "values": {"mean_charges_e": {"Nb": 1.26, "Co": -1.0, "Ir": -1.77, "Sn": 0.12}, "charges_of_unlike_sites_e": {"Nb1": 1.11, "Nb2": 1.27, "Nb3": 1.33, "Nb4": 1.35, "Nb5": 1.25, "Nb6": 1.36, "Nb7": 1.19, "Nb8": 1.26, "Sn1": 0.25, "Sn2": -0.04, "Sn3": 0.13, "Sn4": 0.12, "Sn5": -0.01, "Sn6": 0.11, "Sn7": 0.4, "Sn8": -0.03}, "mean_basin_volumes_Å3": {"Nb": 15.4, "Co": 16.0, "Ir": 24.0, "Sn": 20.7}}, "ground_state": {"method": "r²SCAN", "program": "our DFT code", "energy_above_hull_meV_per_atom": 20, "magnetic_order": "none"}, "run_times": {"this_property": ["Our DFT code, r²SCAN single point with Bader charges (24 atoms, 100 k-points): 78 s on 16 vCPUs (AMD EPYC)."]}}